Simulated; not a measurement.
{"material": "amorphous Al₀.₉Ga₀.₁O₁.₅ on GaN", "family": "amorphous insulators on GaN and silicon carbide", "design": {"channel": "GaN", "host": "Al", "guest": "Ga", "share": 0.1, "nitrogen": 0}, "what": "one cell of amorphous Al₀.₉Ga₀.₁O₁.₅", "formula": "Al45Ga5O75", "method": "Quenched from the melt with the learned potential PET-MAD, which also gave the vibrations, and relaxed with its cell in r²SCAN (our DFT code). The gap with vibrations is from one snapshot, so its difference from the gap at rest is noisy. A gap is at Γ. It passes over one filled level for every 20 anions, and up to as many empty ones that are spread over fewer than ten atoms. Our DFT code is version 0.2.0, and VASP is version 6.6.1, in our patched build r10. PET-MAD gives forces in two ways, as the gradient of its energy and by a quicker direct prediction, which needn't agree with it. This cell was quenched with the gradient, and the glasses in the method's own check against measurements with the direct forces. The optical permittivity is from r²SCAN in VASP.", "check_against_measurements": {"summary": "Barriers for holes were compared with 18 photoemission values from three groups, mostly of simple oxides on GaN. A change of insulator within one group's values was 0.63 eV off, against 1.03 eV for predicting no change, but among the metal oxides alone it was hardly better than predicting no change. Barriers for electrons failed the same check (1.6 eV off, no better than no change), and oxynitrides, the interface's own dipole and the other properties are unchecked.", "properties": {"barrier for holes": {"bar": "missed, with an error in a change of 0.63 eV, where 0.5 was allowed and predicting no change gives 1.03", "least_change_taken_as_resolved": "0.65 eV"}}, "failed": {"barrier for electrons": "an error in a change of 1.63 eV, against a bar of 0.50 and 1.60 for predicting no change"}}, "known_limit": "Against 12 measured cases on GaN and SiC, ten of this method's conduction edges were within about 0.8 eV, as often high as low. MgO's was about 3 eV too low, and that of an oxide of Al and Ti 1.5 eV too high. So a change in the barrier for electrons between insulators was no better than predicting none.", "caveats": ["By our own rule, a cell is partly crystallised if its cations' strongest Bragg peak is over half a perfect crystal's. Glassy ones have 0.15 to 0.4 of it, and some lie between.", "The hybrid's gaps of these glasses can miss those of real films by about 2 eV either way. Silica's is 9.9 eV against a measured 8.9 (Afanas'ev and Stesmans, 2000), and MgO's barriers on GaN are 2.3 eV for holes and 0.1 for electrons, against a measured 1.2 and 2.8 (Supardan and colleagues, 2019)."], "quench_ps": 13.8, "partly_crystallised": false, "density_g_cm3": 3.157, "optical_permittivity_zz": 2.745, "gap_ev": {"r2scan": 3.841, "hse06": 4.972, "dielectric_dependent_pbe0": 6.88, "dielectric_dependent_pbe0_with_vibrations": 6.578}, "cations": {"Al": {"anions_around": 4.489, "median_bond_angstrom": 1.812}, "Ga": {"anions_around": 4.0, "median_bond_angstrom": 1.87}}, "largest_force_left_ev_angstrom": 0.044, "structure_from_learned_potential": {"lattice_angstrom": [[11.34, 0.0, 0.0], [0.0, 11.34, 0.0], [0.0, 0.0, 11.34]], "sites_fractional": [["Al", 0.4807, 0.6092, 0.718], ["O", 0.1483, 0.8516, 0.3945], ["O", 0.849, 0.6058, 0.61], ["O", 0.3452, 0.7216, 0.4712], ["Al", 0.3519, 0.0566, 0.5488], ["O", 0.7464, 0.72, 0.9426], ["O", 0.3262, 0.3912, 0.0197], ["Al", 0.6627, 0.6411, 0.0825], ["O", 0.1186, 0.2304, 0.857], ["Ga", 0.9282, 0.3422, 0.3909], ["Al", 0.0838, 0.7743, 0.2644], ["O", 0.5018, 0.343, 0.7706], ["O", 0.6721, 0.4656, 0.4936], ["Al", 0.1954, 0.3007, 0.9801], ["O", 0.1795, 0.8363, 0.7251], ["Al", 0.298, 0.0218, 0.9819], ["O", 0.2995, 0.175, 0.0093], ["O", 0.5044, 0.3811, 0.1802], ["O", 0.5405, 0.2276, 0.0504], ["O", 0.4936, 0.3006, 0.492], ["O", 0.9249, 0.2353, 0.2643], ["Al", 0.4881, 0.3176, 0.3328], ["O", 0.9721, 0.4909, 0.0438], ["Ga", 0.0889, 0.2273, 0.2444], ["O", 0.6714, 0.3593, 0.9121], ["Al", 0.7663, 0.9534, 0.7325], ["O", 0.8317, 0.2775, 0.4977], ["O", 0.8158, 0.0628, 0.6208], ["Al", 0.6279, 0.3652, 0.0646], ["O", 0.1764, 0.6434, 0.9786], ["Al", 0.0596, 0.0898, 0.6166], ["Al", 0.8473, 0.0205, 0.0197], ["O", 0.6023, 0.132, 0.8448], ["Al", 0.4913, 0.8922, 0.1407], ["Al", 0.6873, 0.8054, 0.4238], ["O", 0.0903, 0.3278, 0.3979], ["Al", 0.1795, 0.6952, 0.4593], ["Al", 0.2937, 0.708, 0.2058], ["O", 0.8039, 0.6247, 0.1513], ["O", 0.6279, 0.5455, 0.7497], ["Al", 0.5257, 0.8288, 0.6255], ["Al", 0.8464, 0.2206, 0.6496], ["Al", 0.3983, 0.2726, 0.0979], ["O", 0.1988, 0.0679, 0.549], ["O", 0.7949, 0.8998, 0.104], ["Al", 0.8943, 0.7207, 0.4886], ["O", 0.7399, 0.1125, 0.1065], ["Al", 0.6132, 0.1055, 0.9987], ["O", 0.4152, 0.7945, 0.2544], ["Al", 0.3333, 0.0701, 0.2546], ["O", 0.3587, 0.9863, 0.1237], ["O", 0.4245, 0.152, 0.6458], ["O", 0.727, 0.8272, 0.2802], ["O", 0.0581, 0.4516, 0.6482], ["Ga", 0.4955, 0.0518, 0.7561], ["O", 0.9441, 0.7431, 0.338], ["Al", 0.6791, 0.8563, 0.9845], ["O", 0.3853, 0.2166, 0.2534], ["Al", 0.4194, 0.3309, 0.6366], ["O", 0.5786, 0.685, 0.5977], ["O", 0.1781, 0.9266, 0.9515], ["O", 0.4246, 0.5022, 0.6138], ["Al", 0.6441, 0.27, 0.7918], ["O", 0.4342, 0.7565, 0.743], ["Al", 0.855, 0.7661, 0.2034], ["O", 0.3714, 0.9837, 0.8428], ["Al", 0.1106, 0.7946, 0.0258], ["Al", 0.8684, 0.4777, 0.1497], ["O", 0.1726, 0.0905, 0.288], ["O", 0.4238, 0.4831, 0.3546], ["O", 0.3574, 0.9997, 0.3968], ["O", 0.5608, 0.9625, 0.0044], ["O", 0.2526, 0.3267, 0.638], ["O", 0.3915, 0.9235, 0.615], ["O", 0.016, 0.2332, 0.6479], ["O", 0.3651, 0.5993, 0.1217], ["O", 0.746, 0.6656, 0.4391], ["O", 0.9988, 0.038, 0.4774], ["O", 0.8129, 0.8649, 0.497], ["O", 0.5587, 0.9904, 0.2383], ["O", 0.2003, 0.8142, 0.1529], ["Ga", 0.1589, 0.4035, 0.5235], ["Al", 0.9834, 0.1531, 0.8559], ["O", 0.1818, 0.6547, 0.3031], ["Al", 0.1253, 0.3395, 0.7422], ["Al", 0.7089, 0.9744, 0.2291], ["Al", 0.6945, 0.579, 0.6058], ["O", 0.7638, 0.9713, 0.8955], ["O", 0.1585, 0.4367, 0.874], ["O", 0.7605, 0.357, 0.1447], ["Al", 0.3244, 0.8634, 0.747], ["Al", 0.5602, 0.4676, 0.8674], ["O", 0.5901, 0.5177, 0.0223], ["O", 0.5796, 0.7711, 0.0804], ["O", 0.8398, 0.8201, 0.7301], ["O", 0.6901, 0.2666, 0.6468], ["O", 0.027, 0.0297, 0.7566], ["O", 0.9752, 0.0879, 0.9933], ["O", 0.0434, 0.6877, 0.5479], ["O", 0.8683, 0.4737, 0.3139], ["O", 0.6086, 0.5887, 0.2409], ["Al", 0.0865, 0.904, 0.8234], ["Al", 0.7685, 0.2155, 0.2379], ["O", 0.971, 0.6087, 0.8174], ["O", 0.2238, 0.5442, 0.495], ["Al", 0.9915, 0.5893, 0.6634], ["O", 0.8493, 0.2133, 0.8062], ["Al", 0.8449, 0.0152, 0.4717], ["O", 0.5529, 0.863, 0.4673], ["Al", 0.8745, 0.7349, 0.8518], ["Al", 0.4142, 0.8476, 0.3995], ["Al", 0.1393, 0.0025, 0.415], ["Al", 0.4712, 0.5279, 0.211], ["O", 0.9965, 0.8142, 0.9116], ["O", 0.7814, 0.065, 0.3352], ["O", 0.6498, 0.2727, 0.3377], ["O", 0.4214, 0.5533, 0.861], ["O", 0.609, 0.9375, 0.7041], ["Al", 0.3772, 0.562, 0.4805], ["O", 0.9944, 0.784, 0.1349], ["Al", 0.3115, 0.543, 0.9743], ["O", 0.1299, 0.3031, 0.1184], ["Al", 0.6635, 0.3086, 0.4972], ["Al", 0.0592, 0.5437, 0.9337], ["Ga", 0.7167, 0.5354, 0.3499]]}, "structure_after_r2scan": {"lattice_angstrom": [[11.307, 0.053, 0.104], [0.053, 11.49, -0.142], [0.104, -0.142, 11.188]], "sites_fractional": [["Al", 0.478, 0.6114, 0.7207], ["O", 0.1486, 0.8517, 0.3961], ["O", 0.8477, 0.6067, 0.6132], ["O", 0.3438, 0.7208, 0.4711], ["Al", 0.3507, 0.055, 0.5512], ["O", 0.7502, 0.7212, 0.9404], ["O", 0.3279, 0.3886, 0.019], ["Al", 0.6624, 0.6422, 0.0854], ["O", 0.121, 0.2305, 0.8556], ["Ga", 0.9275, 0.3435, 0.3914], ["Al", 0.0835, 0.7745, 0.265], ["O", 0.4906, 0.3468, 0.7725], ["O", 0.6736, 0.4667, 0.4936], ["Al", 0.1977, 0.3, 0.9793], ["O", 0.1777, 0.8368, 0.7206], ["Al", 0.2976, 0.0221, 0.9833], ["O", 0.3012, 0.1744, 0.0096], ["O", 0.5068, 0.3796, 0.1785], ["O", 0.5451, 0.2239, 0.0479], ["O", 0.4955, 0.3049, 0.4938], ["O", 0.9245, 0.2333, 0.2646], ["Al", 0.4906, 0.3198, 0.3332], ["O", 0.9728, 0.4883, 0.0399], ["Ga", 0.0901, 0.2255, 0.2438], ["O", 0.6655, 0.3602, 0.9065], ["Al", 0.7675, 0.9529, 0.7299], ["O", 0.8328, 0.2819, 0.5019], ["O", 0.8163, 0.065, 0.6239], ["Al", 0.6293, 0.3629, 0.062], ["O", 0.1755, 0.6414, 0.9777], ["Al", 0.0565, 0.0896, 0.6167], ["Al", 0.85, 0.0186, 0.0203], ["O", 0.6004, 0.1305, 0.8401], ["Al", 0.4903, 0.8929, 0.1409], ["Al", 0.6878, 0.8049, 0.424], ["O", 0.0906, 0.3296, 0.3936], ["Al", 0.1784, 0.6958, 0.4598], ["Al", 0.2942, 0.7083, 0.2052], ["O", 0.8041, 0.623, 0.1516], ["O", 0.6247, 0.546, 0.7503], ["Al", 0.5235, 0.8255, 0.6261], ["Al", 0.8455, 0.2228, 0.6552], ["Al", 0.4011, 0.271, 0.0963], ["O", 0.1977, 0.0667, 0.5512], ["O", 0.7955, 0.9004, 0.1027], ["Al", 0.8932, 0.7234, 0.4934], ["O", 0.7405, 0.1114, 0.1073], ["Al", 0.6183, 0.1004, 0.9938], ["O", 0.4133, 0.7964, 0.2531], ["Al", 0.3381, 0.0725, 0.2568], ["O", 0.3584, 0.9864, 0.1239], ["O", 0.4272, 0.1494, 0.6444], ["O", 0.7273, 0.8273, 0.2795], ["O", 0.0565, 0.4499, 0.6462], ["Ga", 0.495, 0.0483, 0.7522], ["O", 0.9437, 0.743, 0.3401], ["Al", 0.6814, 0.8556, 0.9852], ["O", 0.3879, 0.218, 0.2545], ["Al", 0.4155, 0.3372, 0.6349], ["O", 0.5762, 0.6828, 0.599], ["O", 0.1803, 0.9249, 0.9509], ["O", 0.4192, 0.5057, 0.6162], ["Al", 0.6259, 0.2695, 0.7898], ["O", 0.4303, 0.7579, 0.7455], ["Al", 0.8561, 0.7634, 0.2046], ["O", 0.3711, 0.9848, 0.8421], ["Al", 0.1125, 0.794, 0.0239], ["Al", 0.8687, 0.4754, 0.1478], ["O", 0.1757, 0.0917, 0.2885], ["O", 0.4256, 0.4814, 0.3552], ["O", 0.3567, 0.9988, 0.3972], ["O", 0.5622, 0.961, 0.0042], ["O", 0.2525, 0.3266, 0.6317], ["O", 0.3904, 0.9222, 0.6145], ["O", 0.0165, 0.2332, 0.6467], ["O", 0.3647, 0.5955, 0.1231], ["O", 0.7469, 0.6671, 0.4413], ["O", 0.9988, 0.0366, 0.4755], ["O", 0.8098, 0.8672, 0.4999], ["O", 0.5572, 0.9895, 0.2414], ["O", 0.2015, 0.8123, 0.1513], ["Ga", 0.161, 0.4055, 0.5192], ["Al", 0.9858, 0.1545, 0.8612], ["O", 0.1804, 0.6557, 0.3016], ["Al", 0.1227, 0.336, 0.7385], ["Al", 0.7083, 0.9737, 0.2315], ["Al", 0.6939, 0.58, 0.607], ["O", 0.7629, 0.9748, 0.8953], ["O", 0.1614, 0.4349, 0.8717], ["O", 0.7629, 0.3557, 0.1403], ["Al", 0.3211, 0.8648, 0.7479], ["Al", 0.5577, 0.4716, 0.8694], ["O", 0.5909, 0.5184, 0.0264], ["O", 0.5808, 0.7719, 0.0808], ["O", 0.8471, 0.8231, 0.7283], ["O", 0.6878, 0.2671, 0.6491], ["O", 0.0282, 0.0312, 0.7582], ["O", 0.978, 0.086, 0.9969], ["O", 0.0416, 0.6871, 0.5489], ["O", 0.8689, 0.4724, 0.3126], ["O", 0.6067, 0.5915, 0.2451], ["Al", 0.0853, 0.9063, 0.823], ["Al", 0.7701, 0.2162, 0.2344], ["O", 0.9738, 0.6105, 0.8172], ["O", 0.2223, 0.5455, 0.493], ["Al", 0.9912, 0.5872, 0.6612], ["O", 0.8549, 0.2164, 0.8124], ["Al", 0.8448, 0.0144, 0.4722], ["O", 0.5505, 0.8572, 0.4672], ["Al", 0.8786, 0.7372, 0.8491], ["Al", 0.4111, 0.8468, 0.4016], ["Al", 0.1422, 0.0021, 0.4137], ["Al", 0.4729, 0.5259, 0.2091], ["O", 0.9972, 0.8172, 0.9119], ["O", 0.7824, 0.0626, 0.337], ["O", 0.6524, 0.2735, 0.3367], ["O", 0.4207, 0.5575, 0.8651], ["O", 0.6105, 0.9325, 0.7023], ["Al", 0.376, 0.5637, 0.4814], ["O", 0.9948, 0.7836, 0.1349], ["Al", 0.3088, 0.5393, 0.9762], ["O", 0.1268, 0.3029, 0.1179], ["Al", 0.6653, 0.3114, 0.4986], ["Al", 0.0603, 0.5428, 0.9307], ["Ga", 0.7172, 0.5374, 0.3501]]}, "run_times": ["r²SCAN and HSE06 on the channel's crystal in our DFT code (4 atoms): 11 s on 16 vCPUs (Intel Xeon).", "melt and quench of the insulator on the channel with PET-MAD, 10 runs (307 atoms): 750 to 2,864 s each on 16 vCPUs (AMD EPYC, Intel Xeon).", "r²SCAN relaxation of the stack in our DFT code, 10 runs (397 atoms): 287 to 621 s each on 16 vCPUs (AMD EPYC, Intel Xeon).", "melt, quench and vibrations of the glass with PET-MAD, on its energy's gradient, 6 runs (125 atoms): 6,760 to 6,919 s each on 4 vCPUs (AMD EPYC).", "r²SCAN relaxation of the glass in our DFT code, 6 runs (125 atoms): 109 to 301 s each on 16 vCPUs (AMD EPYC).", "levels of the glass in our DFT code, once with HSE06 and twice with dielectric-dependent PBE0, 6 runs (125 atoms): 171 to 451 s each on 16 vCPUs (AMD EPYC, Intel Xeon)."]}